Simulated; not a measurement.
{"step": "BH3* → BH2* + H*", "covered_by": "Cl*, 10 in the cell, or 8.9 a nm²", "face": "Mo(110)", "about": "Part of a network of reactions for the thermal atomic layer deposition of Mo on itself. The slab was cut from the crystal at rev-vdW-DF2's lattice (a = 3.149 Å), and is 6.7 Å thick, with its lowest 50% of atoms held. In rev-vdW-DF2's tests of this slab with Cl, CO and an adatom, a finer k-mesh than the energies' moved an energy of adsorption by up to 0.03 eV (1.5%), a wider cell (where the site was the same) by 0.02 eV (0.8%), and more held layers by 0.02 eV (0.9%), where the percentages are of those energies' mean size. ", "method": "Plane-wave PAW DFT in our DFT code. rev-vdW-DF2 made the structures and vibrations, from starts that learned potentials proposed, and r²SCAN+rVV10, optB88-vdW and RPBE are single points on those structures. optB88-vdW is close kin to rev-vdW-DF2, so their agreement shows little. RPBE has no dispersion, so it binds large fragments too weakly, to the slab and to each other. A star marks what is adsorbed. Energies are electronic, with no zero-point energy unless they say so. PET-MAD ran with D3 dispersion. The slab is Mo64, with its lowest 32 atoms held, in a cell of 1.12 nm² by 22.5 Å, with a dipole correction. Its k-mesh is 2×2 shifted for structures and 3×3 for energies, which are extrapolated from a Gaussian smearing of 0.2 eV. Each energy had a search for lower electronic states. rev-vdW-DF2's also tested for a magnet, and the other methods have spin only where it found one. In a bond or a structure the slab's atoms are marked (s) and the layer's (l), and z is from the slab's highest atom under the layer alone. Atoms count as bonded within 1.22 times the sum of their covalent radii plus 0.1 Å, and hollows of different stacking aren't told apart. Wavenumbers are with the slab held still, so by the reduced mass the stretch of a bond to one of its atoms is too low, by up to about half where that atom is much the lighter. The layer is held still too, so the stretch of a heavy atom's bond to one of its light atoms can be several times too low. The layer's copies are spectators, and whatever the equation names is added to them. Every structure has that same count, which stay whole on the slab but are arranged anew, and its energy is taken against the layer alone, as its own search arranged it, which needn't be the lowest way. What is added can squeeze the spectators into the rest of a small cell, which can cost more than on a wide face at this coverage. Only a metal atom that is added, bare or in a complex, may bond to spectators, and not if one of its ligands is their like. Any other bond to one counts as another species, and so as another step. Whether such a layer would form, or last at a process's temperature, isn't tested here. Each reactant and product is at its lowest found, in a cell of its own with the whole layer.", "the_layer_alone_in_rev-vdW-DF2": {"copies_by_their_bonds": {"Cl to 3 Mo": 10}}, "search": "The learned potential PET-MAD began 18 scans and 40 guesses with the bonds half made, tried tops in 64 further arrangements of the spectators, and refined the lowest. DFT tried 3 of its lowest paths, and a lower one may exist. Moves between sites, of the spectators too, are taken to be faster than the step.", "known_errors": ["Against 15 barriers of small molecules on Ru, Rh, Ir and NiAl, derived from measurements (three are those of functionals that match molecular beams, one of them RPBE), the mean absolute error was 0.41 eV (46% of the mean size) in rev-vdW-DF2, 0.50 (55%) in r²SCAN+rVV10, 0.35 (39%) in optB88-vdW and 0.16 (18%) in RPBE. On average rev-vdW-DF2 put the 7 from the gas 0.56 eV (77%) too low, the 5 splittings on the surface 0.29 eV (31%) too low and the 3 recombinations 0.28 eV (22%) too high. In rev-vdW-DF2, 29 differences between them of over 0.2 eV (0.87 on average) were 58% off, and 86% had the right sign. So rev-vdW-DF2 missed our pass mark (0.2 eV and 25%, with differences under 50% off and 85% right in sign). RPBE met it. Trends between faces are barely tested. No measured case had a halogen, a precursor or a large ligand, or was on Mo or a silicide.", "That check is of clean faces. Among spectators only two values were checked, water's binding among O on Ru and CO's barrier to burning among O on Rh (with 0.44 of a layer, against the measured 0.5), and the mean absolute error was 0.18 eV (20% of the mean size) in rev-vdW-DF2, 0.33 (37%) in r²SCAN+rVV10, 0.18 (21%) in optB88-vdW and 0.27 (30%) in RPBE. These are too few for a pass.", "A lower arrangement may exist. A fragment that is no step's reactant has seldom had such a start.", "Of 161 random states and tops on covered faces, a search twice as long from another seed found one lower by over 0.1 eV for 29 (18%), by 1.12 eV at most, and only a higher one for 25. It found one for 1 of the 2 that had none.", "In 14 random cases with no spin in the narrower cells, VASP's r²SCAN+rVV10 gave the saddles' heights over their two ends within 0.008 eV of this program's on average (1.0% of their mean size), and 0.04 eV at worst."], "outcome": "The top is a saddle that was converged on DFT's forces, with a negative curvature along its mode. DFT relaxations from its two sides gave the structures before and after it. Those could stop at 0.05 eV/Å, so either may be a shelf and no true minimum.", "top_above_the_reactants_eV": {"covered": {"rev-vdW-DF2": 0.32, "r²SCAN+rVV10": 0.37, "optB88-vdW": 0.35, "RPBE": 0.28, "range": "0.09 eV, 27% of their mean size (0.05 eV without RPBE)"}, "clean": {"rev-vdW-DF2": 0.4, "r²SCAN+rVV10": 0.36, "optB88-vdW": 0.42, "RPBE": 0.35}}, "top_above_the_free_molecule_eV": {"covered": {"rev-vdW-DF2": -0.9, "r²SCAN+rVV10": -1.1, "optB88-vdW": -0.61, "RPBE": 0.0, "range": "1.10 eV, 169% of their mean size (0.49 eV without RPBE)", "signs": "too near zero to tell"}, "clean": {"rev-vdW-DF2": -2.57, "r²SCAN+rVV10": -2.82, "optB88-vdW": -2.39, "RPBE": -2.09}}, "top_above_the_products_eV": {"covered": {"rev-vdW-DF2": 0.56, "r²SCAN+rVV10": 0.67, "optB88-vdW": 0.54, "RPBE": 0.42, "range": "0.25 eV, 46% of their mean size (0.13 eV without RPBE)"}, "clean": {"rev-vdW-DF2": 0.59, "r²SCAN+rVV10": 0.65, "optB88-vdW": 0.59, "RPBE": 0.55}}, "reaction_energy_eV": {"covered": {"rev-vdW-DF2": -0.24, "r²SCAN+rVV10": -0.3, "optB88-vdW": -0.19, "RPBE": -0.14, "range": "0.16 eV, 74% of their mean size (0.11 eV without RPBE)", "signs": "agree"}, "clean": {"rev-vdW-DF2": -0.2, "r²SCAN+rVV10": -0.29, "optB88-vdW": -0.17, "RPBE": -0.19}}, "rise_of_the_top_from_the_clean_face_eV": {"rev-vdW-DF2": 1.68, "r²SCAN+rVV10": 1.72, "optB88-vdW": 1.78, "RPBE": 2.08, "range": "0.40 eV, 22% of their mean size (0.10 eV without RPBE)", "signs": "agree"}, "rates": {"about": "By transition-state theory, at kT/h over the highest in free energy of the top and the two sides, with no tunnelling, diffusion or count of equivalent paths. Where two fragments meet, a constant is per site, and is to be multiplied by both coverages. The adsorbate's atoms vibrate harmonically on a rigid slab, with imaginary modes and those under 50 cm⁻¹ raised to that, which understates the entropy of what is loosely bound. They leave out the layer's own vibrations and the entropy of its arrangements.", "°C": [200, 300, 400], "forward": {"rev-vdW-DF2_zero_point_change_to_the_top_eV": -0.06, "rev-vdW-DF2_prefactor_over_the_top_at_300_°C_per_s": "5.7e+12", "log10_rate_constant_per_s": {"rev-vdW-DF2": [9.9, 10.4, 10.8], "r²SCAN+rVV10": [9.4, 10.0, 10.5], "optB88-vdW": [9.6, 10.2, 10.6], "RPBE": [10.4, 10.8, 11.1], "range": [1.0, 0.8, 0.6], "range_without_RPBE": [0.5, 0.4, 0.3]}}, "backward": {"rev-vdW-DF2_zero_point_change_to_the_top_eV": -0.02, "rev-vdW-DF2_prefactor_over_the_top_at_300_°C_per_s": "8.1e+12", "log10_rate_constant_per_s": {"rev-vdW-DF2": [7.1, 8.1, 8.9], "r²SCAN+rVV10": [6.0, 7.2, 8.1], "optB88-vdW": [7.3, 8.3, 9.0], "RPBE": [8.6, 9.3, 9.9], "range": [2.6, 2.1, 1.8], "range_without_RPBE": [1.3, 1.1, 0.9]}}, "from_the_gas": {"about": "Of an ideal gas that is trapped at every collision, and then either leaves or takes this step, on 15 sites a nm². It assumes a free way to where the path begins, which may be a ready hole in the layer, so the real chance may be orders of magnitude lower.", "collisions_per_site_and_s_at_10_Pa": [22000.0, 20000.0, 18000.0], "log10_chance_per_collision_if_the_way_in_is_free": {"rev-vdW-DF2": [0.0, 0.0, 0.0], "r²SCAN+rVV10": [0.0, 0.0, 0.0], "optB88-vdW": [0.0, 0.0, -0.1], "RPBE": [-3.8, -3.8, -3.7], "range": [3.8, 3.8, 3.7], "range_without_RPBE": [0.0, 0.0, 0.1]}}}, "in_rev-vdW-DF2": {"apart": {"BH3*": "B to 4 Mo; H to 1 Mo (×2)", "BH2*": "B to 4 Mo; H to 1 Mo", "H*": "H to 3 Mo"}, "along_the_path": {"before": {"eV_against_the_top_on_the_structures_mesh": -0.08, "parting_B1–H3_Å": 1.38, "bonded": "B to 4 Mo; H to 1 Mo; H to 2 Mo"}, "top": {"eV_against_the_top_on_the_structures_mesh": 0.0, "parting_B1–H3_Å": 1.77, "bonded": "B to 4 Mo; H to 2 Mo (×2)"}, "after": {"eV_against_the_top_on_the_structures_mesh": -0.24, "parting_B1–H3_Å": 2.55, "bonded": "B to 4 Mo; H to 2 Mo; H to 3 Mo"}}, "at_the_top": {"bonds_to_the_slab_Å": {"B1–Mo(s)": [2.25, 2.28, 2.42, 2.67], "H2–Mo(s)": [1.87, 2.15], "H3–Mo(s)": [1.89, 1.91]}, "own_bonds_Å": {"B1–H2": 1.3, "B1–H4": 1.2}, "bader_charge_e": -0.8, "bader_charges_e": {"B1": 0.55, "H2": -0.49, "H3": -0.32, "H4": -0.53}, "work_function_eV": {"the_layer_alone": 4.63, "with_it": 4.72}, "wavenumbers_cm-1": "665i 283 415 491 593 714 906 1232 1334 1366 1802 2516", "to_the_nearest_spectators_Å": ["H2–Cl(l) 2.35", "H2–Cl(l) 2.59", "B1–Cl(l) 3.14"], "structure_Å": "B1 0.00 0.00 1.23; H2 0.17 -1.29 1.19; H3 1.74 0.15 0.99; H4 -0.01 0.20 2.42; Mo(s) 1.81 -1.35 -0.19; Mo(s) 1.01 1.27 -0.33; Mo(s) -0.96 -1.40 -0.30; Mo(s) -1.66 1.16 -0.09; Cl(l) 1.93 -2.67 1.92; Cl(l) -2.10 -2.43 1.71; Cl(l) 1.57 2.68 1.68"}}, "doubts": ["The barrier to getting through the layer from the gas has no estimate here, and may be what limits this step."], "run_times": ["a search for a fragment's layers with the learned potential PET-MAD (80 atoms): 1,005 s on 16 vCPUs (AMD EPYC).", "anneals by molecular dynamics, and relaxations with a learned potential, and not DFT (74 atoms): 76 s on one shared H100.", "relaxations with a learned potential, and not DFT (74 atoms): 2 s on one shared H100.", "rev-vdW-DF2 relaxation of a slab in our DFT code, 5 runs (74 atoms): 46 to 330 s each on 16 vCPUs (AMD EPYC, Intel Xeon).", "rev-vdW-DF2 single point on a slab in our DFT code, with a search for lower electronic states, 3 runs (74 to 78 atoms): 24 to 464 s each on 16 vCPUs (AMD EPYC, Intel Xeon).", "a search for a fragment's poses with the learned potential PET-MAD (68 atoms): 85 s on 16 vCPUs (AMD EPYC).", "a search for a step's saddles with the learned potential PET-MAD, 2 runs (68 to 78 atoms): 258 to 578 s each on 16 vCPUs (AMD EPYC).", "a search for a fragment's poses among spectators with the learned potential PET-MAD (78 atoms): 204 s on 16 vCPUs (Intel Xeon).", "rev-vdW-DF2 search for a saddle and its ends in our DFT code, with the learned potential PET-MAD choosing the steps (78 atoms): 1,329 s on 16 vCPUs (Intel Xeon).", "r²SCAN+rVV10 single point on a slab in our DFT code, with a search for lower electronic states, 2 runs (74 to 78 atoms): 142 to 400 s each on 16 vCPUs (AMD EPYC, Intel Xeon).", "optB88-vdW single point on a slab in our DFT code, with a search for lower electronic states, 2 runs (74 to 78 atoms): 40 to 112 s each on 16 vCPUs (AMD EPYC, Intel Xeon).", "RPBE single point on a slab in our DFT code, with a search for lower electronic states, 2 runs (74 to 78 atoms): 28 to 82 s each on 16 vCPUs (AMD EPYC).", "rev-vdW-DF2 force constants of an adsorbate by finite differences in our DFT code (78 atoms): 1,158 s on 16 vCPUs (Intel Xeon)."]}